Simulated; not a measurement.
{"formula": "NaBiTeS", "space_group": "R3m", "property": "spin–orbit splittings at the band edges", "method": {"name": "r²SCAN with spin–orbit coupling", "program": "dft", "known_error": "In our tests on 11 semiconductors with no atom heavier than tellurium, r²SCAN's split-off energies were typically 5% under the measured ones (in Carrier and Wei, arXiv:cond-mat/0403409), while its gaps are usually too narrow, and its spin splittings have had only one test against measurement (Sakano et al., arXiv:1205.3005)."}, "notes": ["The bands, and so the gap, were made self-consistent with spin–orbit coupling, with no atom moved.", "Coordinates of k are in the reciprocal axes of the conventional cell.", "The remaining notes are on the crystal's structure and ground state.", "Without spin–orbit coupling, the gap in r²SCAN+rVV10 of a compound of Pb, Bi or Po can be far wider than the real one, as it is in PbTe and Bi₂Te₃.", "With spin–orbit coupling a gap in r²SCAN+rVV10 is usually too narrow, so it needn't be nearer the real one than the gap without."], "structure": {"cell": {"a": 4.234, "c": 21.397}, "sites": [["Na", "3a", 0, 0, 0], ["Bi", "3a", 0, 0, 0.4776], ["Te", "3a", 0, 0, 0.232], ["S", "3a", 0, 0, 0.7382]], "relaxed_in": "r²SCAN+rVV10", "starting_structure": "a calculated one from the Open Quantum Materials Database"}, "values": {"r²SCAN_gap_without_the_coupling_eV": 1.79, "r²SCAN_gap_with_the_coupling_eV": 0.92, "valence_top_at": "zone-boundary point k = (0, 0, 1.5)", "conduction_bottom_at": "zone-boundary point k = (0, 0, 1.5)", "valence_spin_splitting_meV": 0, "valence_spin_splitting_coefficient_α_eV_Å": "under 0.05", "conduction_spin_splitting_meV": 0, "conduction_spin_splitting_coefficient_α_eV_Å": 0.17}, "ground_state": {"method": "r²SCAN+rVV10", "program": "dft", "energy_above_hull_meV_per_atom": 20, "magnetic_order": "none"}, "notes_on_the_results": {"notes": ["Without the coupling, the conduction edge at the zone-boundary point k = (0, 0, 1.5) has three levels within 907 meV. With it, the second pair of levels there lies 1.56 eV higher than the first, and the third 2.22 eV higher. The closest fit to one threefold level has a split-off energy of 1.72 eV. That doesn't count as a value, since levels so far apart may be unrelated, and fit by chance.", "Without the coupling, the valence edge isn't a threefold level that lies clear of the other bands, so it gets no split-off energy.", "Spins at the valence edge: the band's two branches lie within 1 meV of each other. Near the zone-boundary point k = (0, 0, 1.5) they have no splitting that is linear in k, or one with a coefficient under 0.05 eV Å.", "Spins at the conduction edge: the band's two branches lie within 1 meV of each other. Near the zone-boundary point k = (0, 0, 1.5) they part by 2αk, with a linear coefficient α of 0.17 eV Å across [0 0 1] and next to nothing along it. The spins circle round the point at right angles to k, in Rashba's pattern. Their component along any one axis makes up at most 50% of their squared length, with each direction of k weighted by its splitting squared. Rashba's pattern makes up 100% of the spins' squared length, with the same weights."]}, "run_times": {"this_property": ["r²SCAN single point, 2 runs (4 atoms): 6 s (108 k-points) and 7 s (392 k-points) on 4 vCPUs (Intel Xeon).", "r²SCAN single point with band energies, 3 runs (4 atoms, 108 k-points): from 7 s (bands at 22 k-points) to 8 s (bands at 30 k-points) on 4 vCPUs (Intel Xeon), summing to 23 s.", "r²SCAN+SOC single point with band energies (4 atoms, 108 k-points, with a search for the band edges over many further k-points): 9 s on 16 vCPUs (Intel Xeon).", "Together these used 4.8 vCPU-minutes."]}}